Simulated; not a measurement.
{"formula": "ZnTaO3F", "space_group": "P-1", "property": "large polarons", "method": {"name": "r²SCAN, by Fröhlich's model and Feynman's solution of it, from the band masses, the Born charges and the vibrations at Γ", "program": "dft", "known_error": "In our tests on six simple semiconductors and halides, the electrons' coupling lay within 20% of the value that follows from measurements in five (listed by Devreese, arXiv:cond-mat/0004497) and was half of it in CuCl (whose measured phonon we took from memory), and holes, edges of d or f bands and compounds of Pb, Bi or Po weren't tested."}, "notes": ["Spin–orbit coupling is left out. Where an edge is made of the levels of Ta, other than s levels, it can change that carrier's mass severalfold, and the other values change with the mass.", "Masses are in electron masses, at the polar phonons' energy from each band edge, and α is the Fröhlich coupling. The model leaves out short-range forces, which can trap a carrier whatever its α.", "Here k is in the reciprocal vectors of the cell that is given.", "The remaining notes are on the crystal's structure and ground state.", "In a wide-gap oxide of Ti, V, Nb, Ta, Mo or W, the gap in r²SCAN is typically 0 to 15% below the measured edge of absorption, by our tests."], "structure": {"cell": {"a": 3.788, "b": 6.655, "c": 6.503, "alpha": 69.05, "beta": 88.51, "gamma": 87.3}, "sites": [["Zn", "2i", 0.1253, 0.3488, 0.2076], ["Ta", "2i", 0.2494, 0.1603, 0.7856], ["O", "2i", 0.212, 0.384, 0.9021], ["O", "2i", 0.2431, 0.3097, 0.4955], ["O", "2i", 0.2504, 0.9191, 0.1417], ["F", "2i", 0.2679, 0.8665, 0.739]], "relaxed_in": "r²SCAN", "starting_structure": "a calculated one from the Open Quantum Materials Database"}, "values": {"electron_frohlich_coupling": 4.6, "electron_polaron_binding_meV": 310, "electron_polaron_mass_m_e": null, "hole_frohlich_coupling": null, "hole_polaron_binding_meV": null, "hole_polaron_mass_m_e": null, "mean_longitudinal_polar_phonon_meV": 64}, "ground_state": {"method": "r²SCAN", "program": "dft", "energy_above_hull_meV_per_atom": 33, "magnetic_order": "none"}, "notes_on_the_results": {"notes": ["ε∞ is 3.63 and ε₀ is 12.6, and 1/ε∞ − 1/ε₀, as a mean over directions, is 0.193. The longitudinal polar modes that screen most lie between 25 and 120 meV. One mean stands for them only roughly.", "Electrons, at the zone-boundary point k = (0, 0.5, 0.5): the conductivity mass is 1.9, and α uses ⟨√m⟩² = 2.5. Summed over the polar modes, α is 4.60, and with a mean phonon of 63 meV the length √(ħ/2mω) is 4.9 Å. The polaron is bound by 310 meV, and its mass is 14. With the band's anisotropy, the coupling is taken to add to the polaron's mass as α = 6.09 would in a round band. By direction and band, the masses run from about 0.87 to 9.5 or more, so one mass stands for them only roughly. The polaron's mass counts as no value, since at so strong a coupling it rises steeply with any error in α, and the carrier may trap itself.", "Holes, at a point near k = (0.51, 0.39, −0.1): the conductivity mass is 2.5, and α uses ⟨√m⟩² = 2.7. Summed over the polar modes, α is 4.82, and with a mean phonon of 64 meV the length √(ħ/2mω) is 4.7 Å. The polaron is bound by 329 meV, and its mass is 10. By direction and band, the masses run from about 1.7 to 5.4 or more, so one mass stands for them only roughly. So heavy a carrier, with so short a length, may really be a small polaron, which this model doesn't describe. None of these numbers for the holes counts as a value, since in r²SCAN another valley at the zone-boundary point k = (0.5, 0.5, 0.5), or a flat stretch of the band, lies within 0.05 eV of their edge, and the model leaves that out."]}, "run_times": {"this_property": ["r²SCAN DFPT Γ-point phonons, permittivity and Born charges with their ground state (12 atoms, 54 k-points, further k-points of its own for the field's response): 24 s on 16 vCPUs (AMD EPYC).", "r²SCAN single point with band energies, 2 runs (12 atoms, 54 k-points): 6 s (bands at 189 k-points) and 10 s (bands at 393 k-points) on 16 vCPUs (AMD EPYC).", "r²SCAN single point with band energies, 5 runs (12 atoms, 54 k-points): from 7 s (bands at 1 k-point) to 11 s (bands at 67 k-points) on 4 vCPUs (AMD EPYC), summing to 46 s.", "Together these used 14 vCPU-minutes."]}}